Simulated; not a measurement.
{"formula": "BaSiN2", "space_group": "Cmce", "property": "point defect", "of": {"defect": "La on Ba's site"}, "method": {"name": "HSE06 supercell at one k-point, with the atoms held where r²SCAN left them after a search in PBEsol, and corrected for its size", "program": "VASP 6.6.1, with our DFT code for the band gap and the permittivities, and pydefect 0.10.1 for the correction", "known_error": "Twenty donors' levels were 0.13 eV from measured ones on average, but the eight deeper than 0.1 eV were 0.3 off and the worst 1.2."}, "notes": ["Charges from +1 to −1 were calculated, in a supercell of 64 atoms whose images lie 9.9 Å apart. There, at one mean-value k-point, away from Γ, VASP relaxed 13 defect structures with PBEsol, and then, with r²SCAN, the best at each charge that the defect held. A relaxation stops, often at its first step in the second functional, once it is predicted to gain under 4 meV more in the first or 8 meV in the second, and that gain is counted. One that runs out of steps may have up to 50 meV left. The size correction (after Kumagai and Oba) uses a static permittivity of 14.2 to 15.8 by axis.", "Where La has a partly filled d or f shell, its levels are less sure, since its structures and spins come from semilocal functionals, and a hybrid too can misplace such a shell.", "Each charge's spin was chosen at a k-point that splits degenerate levels, and in PBEsol unless another came close there, so a higher one may be the true one. Only the nearest neighbours are listed, so longer bonds may be left out.", "The remaining notes are on the crystal's structure and ground state.", "The gap in r²SCAN is typically 20 to 30% too narrow, by our tests."], "caution": "Some of these results are doubtful; see the notes after them.", "structure": {"cell": {"a": 5.612, "b": 11.447, "c": 7.594}, "sites": [["Ba", "8f", 0, 0.1639, 0.0639], ["Si", "8f", 0, 0.0487, 0.6402], ["N", "8e", 0.25, 0.4045, 0.25], ["N", "8f", 0, 0.1012, 0.4201]], "relaxed_in": "r²SCAN", "starting_structure": "a measured one from the Crystallography Open Database"}, "values": {"host_band_gap_eV": 4.12, "stable_charges": null, "transition_levels": [{"charges": "+1/0", "above_valence_band_eV": null, "below_conduction_band_eV": null}, {"charges": "0/-1", "above_valence_band_eV": null, "below_conduction_band_eV": null}]}, "ground_state": {"method": "r²SCAN", "program": "our DFT code", "energy_above_hull_meV_per_atom": 0, "magnetic_order": "none"}, "notes_on_the_results": {"notes": ["VASP then ran HSE06 on three of the defect's structures and on the perfect cell, with the atoms held. Those are the states that were stable in r²SCAN or might become so, with any other spin that lay lowest in PBEsol but that neither of the two could hold, and the hybrid hasn't tested any other charge. The valence-band top is the perfect cell's highest level, moved by r²SCAN's step from its k-point to the true top, and the gap of 4.1 eV is HSE06's by our DFT code.", "The study in r²SCAN has these doubts. At a charge of 0 the electron settles on La, whose empty 4f levels r²SCAN puts too low, so that charge's energy and levels aren't settled. At a charge of −1 the electron settles on La, whose empty 4f levels r²SCAN puts too low, so that charge's energy and levels aren't settled. Whether a charge more negative than 0 is stable isn't known, since that turns on an energy that this method can't give. The hybrid ran only on its structures, so a level beside a charge of 0 and −1 isn't settled here either.", "As the Fermi level rises through the gap, the defect's charge seems to go from +1 to 0, then −1. (+1/0) isn't settled, and came out 3.15 eV above the valence-band top and 0.97 eV below the conduction-band bottom. (0/−1) isn't settled, and came out 3.63 eV above the valence-band top and 0.49 eV below the conduction-band bottom.", "Counting from the valence-band top, the study from r²SCAN's energies, in the same gap, has (+1/0) at 3.18 eV; (0/−1) at 3.70 eV. Not all of that study's levels are settled.", "At a charge of +1, it has 8 N at 2.61 to 3.48 Å and 2 Si at 3.35 to 3.38 Å, where Ba had 8 N at 2.80 to 3.40 Å and 2 Si at 3.31 to 3.34 Å. At a charge of 0, with one unpaired electron and 62% of the atoms' spin on one La, it has 8 N at 2.72 to 3.57 Å and 2 Si at 3.28 to 3.45 Å, where Ba had 8 N at 2.80 to 3.40 Å and 2 Si at 3.31 to 3.34 Å. At a charge of −1, with two unpaired electrons and 61% of the atoms' spin on one La, it has 6 N at 2.73 to 3.25 Å and 4 Si at 3.12 to 3.30 Å, where Ba had 8 N at 2.80 to 3.40 Å and 4 Si at 3.31 to 3.47 Å (of which 1 Si is now 3.73 Å away and 2 N are now 3.86 Å away), and lies 0.4 Å off the site.", "HSE06 often makes so wide a gap too narrow, by a few tenths of an eV or, in the widest, by over 2 eV, so levels may lie further from one edge or both than is given, and one just inside the true gap may be missed."]}, "run_times": {"this_property": ["Our DFT code, r²SCAN single point (16 atoms, 45 k-points): 7 s on 4 vCPUs (AMD EPYC).", "Our DFT code, HSE06 single point with band energies (16 atoms, 32 k-points, bands at 4 k-points): 44 s on 16 vCPUs (AMD EPYC).", "Our DFT code, r²SCAN single point with band energies (16 atoms, 90 k-points, bands at 4 k-points): 12 s on 4 vCPUs (AMD EPYC).", "Our DFT code, r²SCAN DFPT Γ-point phonons, permittivity and Born charges with their ground state (16 atoms, 45 k-points, further k-points of its own for the field's response): 33 s on 16 vCPUs (AMD EPYC).", "pydefect, finite-size charge corrections, 14 runs: 2 to 3 s each on 4 vCPUs (AMD EPYC), summing to 37 s.", "Its runs, timed or not, include those on the perfect crystal, and the semilocal search for the defect's structures."]}}